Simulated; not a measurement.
{"material": "amorphous W₇₁Zr₂₉", "nominal_atomic_percent": {"W": 71.0, "Zr": 29.0}, "how_its_cells_were_made": "The learned potential PET-MAD-S 1.6 cooled 6 melts of about 100 atoms (starting temperature 2900 to 3200 K) at 23 to 25 K/ps, with its pressure corrected to DFT's, to 45% of their starting temperature, and then to 300 K in a few ps. VASP, in r²SCAN at one k-point, without spin, then relaxed each glass's atoms and volume at 0 K. So fast a quench leaves more disorder than a real glass has, and the composition may really crystallise or unmix.", "cell": "Number 5 of 6. One cell's values scatter about the glass's.", "atoms_in_the_cell": {"W": 71, "Zr": 29}, "structure": {"method": "A learned potential's quench, relaxed in r²SCAN by VASP.", "cubic_cell_side_angstrom": 12.234, "positions_angstrom": {"W": [[4.27, 10.84, 10.1], [5.96, 7.29, 4.03], [0.87, 2.74, 2.41], [9.35, 9.92, 11.27], [9.14, 9.25, 1.66], [10.58, 11.46, 0.7], [7.51, 9.67, 7.28], [5.17, 8.48, 6.35], [4.3, 6.73, 8.27], [5.34, 0.29, 11.94], [6.52, 9.16, 11.77], [5.01, 4.12, 8.57], [2.57, 2.73, 9.17], [5.05, 7.63, 1.26], [2.98, 5.2, 10.11], [10.6, 3.4, 10.9], [3.63, 2.68, 6.68], [3.53, 3.3, 1.97], [9.47, 5.65, 9.42], [7.12, 11.05, 10.05], [3.89, 8.92, 3.53], [5.25, 11.16, 7.65], [12.19, 1.33, 0.06], [2.16, 10.87, 3.05], [7.8, 11.84, 0.52], [1.7, 9.73, 10.38], [2.44, 4.87, 7.47], [6.86, 4.78, 4.22], [4.77, 5.14, 5.87], [4.94, 2.95, 4.15], [9.8, 0.55, 10.58], [9.23, 7.26, 11.78], [3.48, 5.56, 0.35], [8.84, 6.43, 4.29], [3.74, 6.02, 3.03], [7.69, 7.02, 1.81], [1.61, 3.36, 11.75], [12.2, 0.33, 2.52], [8.23, 8.17, 9.57], [3.46, 10.99, 5.46], [0.17, 4.53, 9.1], [0.16, 1.8, 9.71], [3.19, 9.3, 8.05], [9.76, 1.37, 5.99], [1.13, 11.01, 0.53], [2.56, 0.53, 10.88], [7.52, 11.98, 5.59], [5.75, 8.76, 9.11], [9.03, 4.31, 2.69], [7.56, 1.73, 10.91], [3.05, 7.04, 5.76], [2.68, 0.91, 1.2], [9.66, 10.42, 8.79], [11.22, 3.89, 1.14], [1.64, 7.26, 8.67], [5.06, 1.22, 9.09], [7.59, 3.83, 9.29], [5.91, 5.02, 1.71], [9.88, 2.65, 8.56], [10.83, 2.24, 3.75], [5.84, 10.29, 4.67], [11.87, 9.82, 2.58], [5.15, 0.77, 5.86], [11.16, 0.29, 7.93], [11.66, 8.98, 0.06], [11.99, 11.32, 10.35], [1.2, 7.12, 3.75], [6.56, 9.79, 2.11], [1.31, 5.25, 1.91], [7.98, 8.89, 4.53], [9.55, 1.81, 1.12]], "Zr": [[9.21, 11.7, 3.27], [7.84, 2.04, 4.03], [0.07, 6.18, 6.57], [11.48, 4.95, 3.99], [6.62, 2.33, 1.45], [3.94, 10.33, 0.71], [5.07, 0.12, 2.88], [2.5, 1.32, 4.27], [7.92, 0.56, 8.13], [6.16, 6.17, 10.77], [11.22, 8.0, 9.71], [9.73, 7.69, 7.09], [0.31, 2.7, 6.78], [2.23, 0.06, 7.98], [2.14, 4.34, 4.63], [10.88, 8.28, 4.48], [8.3, 4.48, 12.16], [9.53, 4.35, 6.25], [1.98, 8.11, 1.31], [10.9, 6.82, 1.82], [4.76, 3.12, 11.36], [9.88, 10.66, 6.03], [7.08, 6.29, 7.38], [0.1, 11.89, 5.15], [0.09, 9.82, 7.78], [1.42, 9.16, 5.5], [0.46, 6.13, 11.46], [3.64, 7.95, 10.91], [6.8, 3.0, 6.65]]}}, "density": {"method": "The volume that VASP's r²SCAN gave after the learned potential's quench.", "known_error": "Against 31 measured amorphous metals it was 3% high on average, and its root-mean-square error in a change was 9%.", "g_per_cm3": 14.2}, "resistivity": {"method": "Calculated by the Kubo–Greenwood formula, in r²SCAN without spin, by our plane-wave PAW DFT code, at 500 eV on a shifted 3×3×3 mesh. The formula's delta function is broadened to a half-width of 0.1 eV at 1/e of its height. The conductivity is averaged over the axes. The structure is VASP's relaxed one, with no thermal motion, so the temperature enters only by the Fermi function. Spin–orbit coupling, localisation beyond the cell, and a real sample's impurities, voids and surfaces are left out.", "known_error": "It narrowly missed our bar on 93 measured amorphous metals with under 40% of Mn, Fe and Co. It was about 10% low on average, and the root-mean-square error of the logarithm was 26% (32% among films), against 53% for one constant. By a split made afterwards, the 71 that are based on transition metals give 21% against 28%, with 83% of clearly different pairs in the right order, where our bar is 85%. All ten that measure over 300 µΩ cm came out at 0.4 to 0.7 of that. Only one of the 93 held nitrogen, and none was a boride or phosphide of an early transition metal.", "at_300_k_microohm_cm": 144.0, "at_other_broadenings_microohm_cm": {"0.05 eV": 148.0, "0.2 eV": 142.0, "0.4 eV": 139.0}, "notes_on_the_results": {"cautions": ["Among the checked alloys that were calculated at 100 to 200 µΩ cm, one constant did as well as this method (22%), so a small difference from another such alloy may not be real."]}}, "density_of_states": {"method": "Our sums over the same levels, in r²SCAN without spin, by our plane-wave PAW DFT code, each broadened by exp(−x²/s²) with s = 0.15 eV, and counting both spins.", "known_error": "It wasn't checked against measurements. A measured Sommerfeld coefficient is larger than the bare one, by the electrons' coupling to vibrations and spins.", "at_the_fermi_level_per_ev_and_atom": 0.81}, "run_times": ["r²SCAN ground state and Kubo–Greenwood sums in our DFT code (100 atoms): 367 s on 16 vCPUs (AMD EPYC)."]}